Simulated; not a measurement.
{"formula": "SrNiOS", "space_group": "P4/nmm", "property": "lattice thermal conductivity", "of": {"temperature_K": 300}, "method": {"name": "the phonons' Boltzmann equation with three-phonon, four-phonon and isotope scattering but none by spins, and wave-like tunnelling between branches, on forces from r²SCAN", "program": "The DFT code, phono3py 4.13 and FourPhonon 1.3, with our own scripts for the force constants", "known_error": "In our test of r²SCAN near 300 K on 7 crystals with such strongly damped phonons, it was typically a factor of 1.4 from the measured value, and mostly too low. None of those was a metal or a magnet, or held hydrogen."}, "notes": ["The crystal is taken as perfectly ordered, and any mixing of its elements on one kind of site, as in a solid solution, would usually lower the conductivity, and greatly if their masses differ widely.", "The conductivity is a mean over directions, for the perfect lattice as it is at 0 K, whether or not that survives to this temperature.", "The force constants were fitted to the forces in 48 randomly displaced supercells, with Born charges found by perturbation theory with PBEsol+U, on the crystal as relaxed in that, with a U of 6.2 eV on Ni.", "The strongest bonds set the cubic forces' share, which says little of a loosely held atom.", "The carriers' medians are weighted by the heat that each mode carries, and that of the free path needn't be the product of the other two. These medians follow whichever modes still carry the heat, so more scattering can raise them.", "The carriers' speed along a direction is only its part that way, and the figures that name no direction are of the mean.", "Branches are counted from the lowest at each wavevector.", "The phonons' mesh has 1,183 wavevectors, and a listed mode's share of the heat is that of all its equivalent wavevectors together. The modes nearest Γ also stand for the longer waves that the mesh misses, so their shares, and those of the lowest frequencies, depend on the mesh.", "Tunnelling between branches is in the conductivity, and is left out of the shares of the heat and of the medians.", "The heat capacity and the diffusivity too are the vibrations' alone.", "Wavevectors q are in the reciprocal axes of the conventional cell.", "The remaining notes are on the crystal's structure and ground state.", "r²SCAN can choose the wrong magnetic order, or give one to a crystal that really has none."], "caution": "Some of these results are doubtful; see the notes after them.", "structure": {"origin_choice": 2, "cell": {"a": 4.04, "c": 8.425}, "sites": [["Sr", "2c", 0.25, 0.25, 0.2977], ["Ni", "2c", 0.25, 0.25, 0.9361], ["O", "2a", 0.75, 0.25, 0], ["S", "2c", 0.25, 0.25, 0.6596]], "relaxed_in": "r²SCAN", "starting_structure": "a calculated one from the Open Quantum Materials Database"}, "values": {"conductivity_W_per_m_K": 5.6, "conductivity_by_axis_W_per_m_K": {"a": 7.2, "b": 7.2, "c": 2.4}, "isotopically_pure_conductivity_W_per_m_K": 5.6, "conductivity_in_100_nm_grains_W_per_m_K": 4.6, "conductivity_by_axis_within_one_100_nm_grain_W_per_m_K": {"a": 5.9, "b": 5.9, "c": 2.0}, "frequency_below_which_heat_is_carried_in_100_nm_grains_cm-1": {"50%": 75, "90%": 152}, "percent_of_heat_by_the_lowest_three_branches_in_100_nm_grains": 48, "lattice_thermal_diffusivity_mm2_per_s": 2.6, "isochoric_heat_capacity_MJ_per_m3_K": 2.17, "heat_carriers": {"median_free_path_nm": 13, "median_speed_km_per_s": 3.2, "median_lifetime_ps": 4.6, "percent_of_heat_capacity_that_carries_half_the_heat": 3.5}, "heat_carriers_along_the_best_direction": {"median_speed_km_per_s": 2.7, "median_lifetime_ps": 4.5, "percent_of_heat_capacity_that_carries_half_the_heat": 2.1}, "heat_carriers_along_the_worst_direction": {"median_speed_km_per_s": 2.0, "median_lifetime_ps": 5.1, "percent_of_heat_capacity_that_carries_half_the_heat": 1.0}, "frequency_below_which_heat_is_carried_cm-1": {"50%": 68, "90%": 145}, "percent_of_heat_by_frequency_cm-1": {"0 to 50": 28, "50 to 75": 27, "75 to 100": 14, "100 to 125": 15, "125 to 150": 7, "150 to 175": 1, "175 to 200": 1, "200 to 225": 1, "over 225": 5}, "percent_of_heat_by_branch": {"1": 16, "2": 22, "3": 15, "4": 9, "5": 10, "6": 6, "7 to 24": 23}, "modes_that_carry_the_most_heat": [{"branch": 3, "at": "q = (1/13, 0, 0)", "equivalent_wavevectors": 4, "frequency_cm-1": 34, "speed_km_per_s": 5.3, "lifetime_ps": 23, "percent_of_heat": 2.5}, {"branch": 3, "at": "q = (1/13, 0, 1/7)", "equivalent_wavevectors": 8, "frequency_cm-1": 37, "speed_km_per_s": 4.6, "lifetime_ps": 17, "percent_of_heat": 2.2}, {"branch": 2, "at": "q = (1/13, 0, 1/7)", "equivalent_wavevectors": 8, "frequency_cm-1": 30, "speed_km_per_s": 4.4, "lifetime_ps": 16, "percent_of_heat": 1.8}, {"branch": 2, "at": "q = (2/13, 1/13, 0)", "equivalent_wavevectors": 8, "frequency_cm-1": 34, "speed_km_per_s": 5.9, "lifetime_ps": 10.0, "percent_of_heat": 1.7}, {"branch": 2, "at": "q = (1/13, 0, 0)", "equivalent_wavevectors": 4, "frequency_cm-1": 29, "speed_km_per_s": 4.5, "lifetime_ps": 20, "percent_of_heat": 1.5}, {"branch": 4, "at": "q = (1/13, 1/13, 1/7)", "equivalent_wavevectors": 8, "frequency_cm-1": 62, "speed_km_per_s": 6.2, "lifetime_ps": 7.3, "percent_of_heat": 1.5}, {"branch": 2, "at": "q = (3/13, 1/13, 1/7)", "equivalent_wavevectors": 16, "frequency_cm-1": 63, "speed_km_per_s": 5.3, "lifetime_ps": 6.1, "percent_of_heat": 1.5}, {"branch": 2, "at": "q = (2/13, 1/13, 1/7)", "equivalent_wavevectors": 16, "frequency_cm-1": 38, "speed_km_per_s": 3.9, "lifetime_ps": 9.8, "percent_of_heat": 1.4}], "heat_capacity_weighted_anharmonic_linewidth_percent_of_frequency": 4.3, "cubic_forces_at_classical_thermal_displacements_percent_of_harmonic": 20, "four_phonon_percent_of_heat_carrying_phonons_scattering": 14, "tunnelling_percent_of_conductivity": 5}, "ground_state": {"method": "r²SCAN", "program": "dft", "energy_above_hull_meV_per_atom": 210, "magnetic_order": "antiferromagnetic"}, "notes_on_the_results": {"notes": ["The forces are those of the antiferromagnetic state that was calculated, at 0 K. Its spins then have less symmetry than the crystal, so the fit averages the force constants over their domains, and misses the harmonic forces by 2.8%. Heat that the spins carry is left out, and so is their scattering of phonons. That scattering would lower the lattice's part, above all where the spins are disordered. In our test at 300 K, MnF₂, MnO and MnTe, and NiO and Fe₂O₃ with a U, came out at 0.7 to 1.4 times their measured conductivities, but Cr₂O₃ at 3.4 times.", "The conductivity would be 17% higher without four-phonon scattering, and 4% lower in the relaxation-time approximation.", "Our own correction for the longest sound waves, which phono3py's mesh samples poorly, gives 6% of the conductivity.", "The grains' walls are taken to scatter every phonon. The conductivity in grains includes 0.26 W/(m K) of tunnelling, which was calculated again with the walls' scattering added to the modes' widths. The values by axis within one grain include tunnelling.", "Tunnelling isn't calculated again for the mean values without four-phonon scattering and with one isotope of each element, but is held at 0.25 W/(m K).", "By the fitted force constants, the lowest optical mode at Γ is 53 cm⁻¹, moving the atoms mostly perpendicular to c, with 76% of its kinetic energy on Sr and 22% on S; and the lowest mode of the waves that double the cell, at Z, is 14 cm⁻¹, moving the atoms mostly perpendicular to c, with 74% of its kinetic energy on Sr and 24% on S. Under 40 cm⁻¹ the fit can be off by tens of cm⁻¹, and can hide a weak instability. A mode can be low because its atoms are heavy, so these shares needn't show which atom is held most loosely.", "At 300 K its phonons are strongly damped. Heat then also shifts their frequencies, which is left out, and can change the value by a third or more.", "A separate calculation of its harmonic spectrum, by frozen waves, found no imaginary mode at its own wavevectors.", "The remaining notes are on the crystal's structure and ground state.", "Without a U, the gap in r²SCAN of a compound with moments on an open d shell can be several times too narrow."]}, "run_times": {"this_property": ["Drawing of randomly displaced supercells: 1 s on 4 vCPUs (Intel Xeon).", "r²SCAN single point, 52 runs (spin-polarised): from 19 s (48 atoms, 2×2×2 k-mesh) to 2.2 min (80 atoms, 12 k-points) on 16 vCPUs, summing to 43 min.", "PBEsol+U single point, 2 runs (16 atoms, spin-polarised): 6 s (36 k-points) and 39 s (150 k-points) on 4 vCPUs.", "PBEsol+U relaxation (16 atoms, 36 k-points, spin-polarised, 5 steps): 11 s on 4 vCPUs (AMD EPYC).", "PBEsol+U single point with band energies, 2 runs (16 atoms, 150 k-points, spin-polarised): 11 s (bands at 11 k-points) and 41 s (bands at 72 k-points) on 16 vCPUs (Intel Xeon).", "PBEsol+U DFPT permittivity and Born charges with their ground state (16 atoms, 72 k-points, further k-points of its own for the field's response, spin-polarised): 2.2 min on 16 vCPUs (Intel Xeon).", "phono3py and FourPhonon, phonon Boltzmann transport with three-phonon scattering and randomly sampled four-phonon processes, after a fit of force constants to given forces (8 atoms, 1,183 three-phonon q-points): 3.0 min on 16 vCPUs (Intel Xeon).", "Together these used 13 vCPU-hours."]}}